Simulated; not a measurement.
{"formula": "FeS2", "space_group": "Pnnm", "property": "point defect", "of": {"defect": "Cl on S's site"}, "method": {"name": "r²SCAN supercell at one k-point, searched from several starting structures in PBEsol, corrected for its size, and set against HSE06's band edges", "program": "VASP 6.6.1, with our DFT code for the band edges and the permittivity, and pydefect 0.10.1 for the correction"}, "notes": ["Charges from +1 to −3 were calculated, in a supercell of 60 atoms whose images lie 9.7 Å apart. There, at one mean-value k-point, away from Γ, VASP relaxed 18 defect structures with PBEsol, and then, with r²SCAN, the best at each charge that the defect held. A relaxation stops, often at its first step in the second functional, once it is predicted to gain under 4 meV more in the first or 8 meV in the second, and that gain is counted. One that runs out of steps may have up to 50 meV left. The size correction (after Kumagai and Oba) uses a static permittivity of 16 to 20 by axis.", "Cl₂ is taken as no richer than at 1000 K and 1 bar, and all else is at 0 K.", "The remaining notes are on the crystal's structure and ground state.", "The gap in r²SCAN is typically 20 to 30% too narrow, by our tests."], "values": {"host_band_gap_eV": 2.24, "stable_charges": [1, 0, -1], "transition_levels": [{"charges": "+1/0", "above_valence_band_eV": 1.14, "below_conduction_band_eV": 1.1}, {"charges": "0/-1", "above_valence_band_eV": 1.73, "below_conduction_band_eV": 0.5}], "formation_energy_with_fermi_level_at_valence_band_top_eV": {"+1": 0.87, "0": 2.01, "-1": 3.74, "-2": 6.17, "-3": 8.73}, "formation_energy_with_fermi_level_in_mid_gap_eV": 1.99, "growth_for_these_energies": {"favours_the_defect": "most", "chemical_potentials_from_elements_at_0_K_eV": {"Cl": -1.25, "S": -0.38}, "in_equilibrium_with": ["solid FeCl₂ from the Materials Project"]}, "unpaired_electrons": {"+1": 0, "0": 1, "-1": 0}, "capture_of_a_carrier": {"charge_before": 0, "captures": "hole", "zero_phonon_line_eV": 1.14, "relaxation_energy_eV": 0.16, "mean_phonon_energy_meV": 39, "huang_rhys_factor": 4.1, "classical_barrier_to_nonradiative_capture_eV": 1.5, "emission_peak_if_radiative_eV": 0.98, "emission_width_at_300_K_eV": 0.23}}, "structure": {"cell": {"a": 4.431, "b": 5.401, "c": 3.379}, "sites": [["Fe", "2a", 0, 0, 0], ["S", "4g", 0.201, 0.3778, 0]], "relaxed_in": "r²SCAN", "starting_structure": "a measured one from the Crystallography Open Database"}, "ground_state": {"method": "r²SCAN", "program": "our DFT code", "energy_above_hull_meV_per_atom": 0, "magnetic_order": "none"}, "notes_on_the_results": {"notes": ["Aligned by the mean electrostatic potential, HSE06's valence-band top lies 0.66 eV below r²SCAN's, and its conduction-band bottom 0.28 eV above r²SCAN's, whose gap is 1.30 eV with the supercell's settings. Unless it is said below, a deep level stays put while those edges move, so its depth changes by that edge's shift.", "At a charge of +1, it has 3 Fe at 2.23 to 2.29 Å and 1 S at 2.51 Å, where S had 1 S at 2.22 Å and 3 Fe at 2.24 Å. At a charge of 0, with one unpaired electron and 72% of the atoms' spin on one S and three Fe, it has 3 Fe at 2.23 to 2.28 Å and 1 S at 2.65 Å, where S had 1 S at 2.22 Å and 3 Fe at 2.24 Å. At a charge of −1, it has 3 Fe at 2.26 Å, where S had 1 S at 2.22 Å and 3 Fe at 2.24 Å (of which 1 S is now 2.76 Å away), and lies 0.3 Å off the site.", "At a charge of 0 the defect can capture a hole from the valence-band top, which frees 1.14 eV. The atoms then move, by 1.0 amu^½ Å in mass-weighted distance, and give 0.16 eV to phonons, so the emission peaks at 0.98 eV. By the forces that set off that motion, the phonons' mean energy is 39 meV, and so the Huang–Rhys factor is 4.1. That makes the band 0.19 eV wide at half its height in the cold, and 0.23 eV at 300 K. The two states' parabolas cross 1.5 eV up, which is the classical barrier to capture without light. Any error in HSE06's gap passes into these energies. Stiff modes rule the phonons' mean energy, so the Huang–Rhys factor is a lower bound. In our tests in GaN, this method's emission peaks were 0.15 to 0.9 eV too low.", "At a charge of −2 and −3, where it isn't stable, the last carriers may be the band's own, which only so small a cell holds near the defect. Only the nearest neighbours are listed, so longer bonds may be left out. HSE06 may make the gap of a non-magnetic compound of Fe far too wide, as it does pyrite's by over 1 eV, so levels may lie nearer one edge or both than is given. The edges' error also passes into the formation energies of charged states, and of those with a shallow or localised carrier."], "on_the_method": {"known_error": "Twenty donors' levels were 0.15 eV from measured ones on average, but the seven deeper than 0.1 eV were 0.4 off and the worst 1.4; formation energies were 0.5 eV off for Schottky and Frenkel pairs, nearly all in halides, and a like calculation of neutral oxygen vacancies was 0.8 eV off."}}, "run_times": {"this_property": ["Our DFT code, r²SCAN single point (6 atoms, 120 k-points): 3 s on 4 vCPUs (Intel Xeon 6975P-C).", "Our DFT code, HSE06 single point with band energies (6 atoms, 250 k-points, bands at 10 k-points): 1.9 min on 16 vCPUs (Intel Xeon).", "Our DFT code, r²SCAN single point with band energies (6 atoms, 324 k-points, bands at 4 k-points): 12 s on 4 vCPUs (AMD EPYC 7R43).", "Our DFT code, r²SCAN DFPT Γ-point phonons, permittivity and Born charges with their ground state (6 atoms, 200 k-points, further k-points of its own for the field's response): 47 s on 4 vCPUs (Intel Xeon Platinum 8275CL).", "pydefect, finite-size charge corrections, 23 runs: 2 to 4 s each on 4 vCPUs, summing to 59 s.", "Its runs, timed or not, include those on the perfect crystal, and any on an element, but not those behind its hull of competing phases."]}}